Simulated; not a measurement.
{"formula": "La2TiTaN5", "space_group": "Cmc2_1", "property": "Bader charges", "method": {"name": "r²SCAN, with Bader's analysis of the density", "program": "our DFT code", "known_error": "In our tests on over 100 crystals, our DFT code's and VASP's mean charges of an element differed by 0.01 e in the median, and by about 0.3 e at most, in perchlorates, where our DFT code's match a calculation with all the electrons."}, "notes": ["Sites are numbered by element in the order of the structure's list, and are given only where an element's atoms differ by 0.05 e or more.", "A Bader charge is not an oxidation state: in a salt it's usually smaller, and in an alloy it also counts how the atoms share the space.", "Our own script averages the atoms' charges, and gives any maximum of the density on a bond between two like atoms of a non-metal or metalloid to those atoms.", "The values leave out spin–orbit coupling."], "values": {"mean_charges_e": {"La": 1.9, "Ti": 2.0, "Ta": 2.5, "N": -1.66}, "charges_of_unlike_sites_e": {"N1": -1.64, "N2": -1.68, "N3": -1.69, "N4": -1.66, "N5": -1.63}, "mean_basin_volumes_Å3": {"La": 17.9, "Ti": 8.1, "Ta": 10.5, "N": 13.9}}, "structure": {"cell": {"a": 3.357, "b": 13.645, "c": 10.83}, "sites": [["La", "4a", 0, 0.1041, 0], ["La", "4a", 0, 0.1402, 0.3864], ["Ti", "4a", 0, 0.4631, 0.2281], ["Ta", "4a", 0, 0.2187, 0.6703], ["N", "4a", 0, 0.0551, 0.6431], ["N", "4a", 0, 0.2783, 0.0364], ["N", "4a", 0, 0.3141, 0.2847], ["N", "4a", 0, 0.362, 0.6852], ["N", "4a", 0, 0.496, 0.8928]], "relaxed_in": "r²SCAN", "starting_structure": "a calculated one from the Alexandria database"}, "ground_state": {"method": "r²SCAN", "program": "our DFT code", "energy_above_hull_meV_per_atom": 47, "magnetic_order": "none"}, "notes_on_the_results": {"notes": ["The remaining notes are on the crystal's structure and ground state.", "At its size, the gap in r²SCAN is typically 20 to 40% too narrow, by our tests, and can be under half the real one."]}, "run_times": {"this_property": ["Our DFT code, r²SCAN single point with Bader charges (18 atoms, 180 k-points): 50 s on 4 vCPUs (AMD EPYC)."]}}